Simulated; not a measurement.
{"material": "amorphous SiO₂/largely crystalline HfO₂ with an oxide layer of 75% Mo and 25% Ge", "family": "dipole layers between amorphous silica and largely crystalline hafnia", "design": {"dopant": "Ge", "codopant": "Mo", "share": 75}, "added_cations_1e14_per_cm2": {"Ge": 1.81, "Mo": 5.44}, "method": "Learned potentials made this structure. NEP89 quenched the two films, and PET-MAD relaxed them, and then, with every mass set to 25 u, melted the middle of the stack at 5000 K, held it at 3200 K for 4.5 ps, cooled it to 1400 K in 9 ps and then to 100 K, and relaxed it. r²SCAN at 500 eV (PAW, Γ point, dipole correction) then relaxed it for up to 12 steps, towards 0.12 eV/Å. Atoms tagged 0 stayed where the potentials put them, and those tagged 2 moved as one body. The undoped stacks' and crystalline oxides' values were calculated beforehand in the DFT code, with the same PAW files. A threshold shift is the vacuum step of a blank, which is the same stack with a layer of HfO₂, less this stack's.", "check_against_measurements": "This method missed its check: for six elements, differences between mean shifts were 0.32 V off, where 0.25 was allowed and predicting no change gives 0.44. That supports a large change's direction, and not its size. The other quantities are unchecked. No measured shift was compared for Ge. No measured shift was compared for Mo.", "limits": "There is no silicon channel, gate metal or fixed charge, and the layer was put at the interface by hand. The potentials have no explicit long-range electrostatics. PET-MAD's energies favour large dipoles more than r²SCAN's do, so it probably exaggerates differences between layers. The slab's free faces can set its gap. The melt's height is fixed by an assumed volume for each oxide, which the added thickness mostly repeats.", "note": "This is one small glass. Its step scatters from glass to glass by 0.6 to 1.2 V, depending on the layer, so only the mean of many is a prediction. A state's shares are as the DFT code divides it among the atoms, and another division would give other shares.", "zero_of_the_shifts": "The blank only adds HfO₂ to HfO₂, which should shift nothing, yet its vacuum step lies 0.26 ± 0.05 V from that of the stack with no layer, for an unknown cause. So the zero of these shifts is unsure by about that much, and those from the blank were mostly more negative than the measured ones. This layer's mean shift is negative from the blank and positive from the stack with no layer, so the calculation doesn't show which way it moves a threshold.", "threshold_shift_of_all_cells_V": {"mean": -0.179, "standard_error": 0.084, "cells": 123, "mean_from_the_stack_with_no_layer": 0.086}, "r2SCAN": {"vacuum_step_hafnia_less_silica_eV": -2.573, "slab_gap_eV": 0.465, "highest_filled_state_shares": {"O": 0.32, "Si": 0.0, "Hf": 0.02, "Ge": 0.0, "Mo": 0.65}, "lowest_empty_state_shares": {"O": 0.34, "Si": 0.0, "Hf": 0.02, "Ge": 0.0, "Mo": 0.64}, "threshold_shift_V": 1.546, "largest_force_left_eV_per_angstrom": 0.053, "dopants": {"Ge": {"effective_coordination_number": 4.4, "oxygen_bond_angstrom": 1.802, "share_of_its_oxygens_on_Si": 0.0, "share_of_its_oxygens_on_Hf": 0.67}, "Mo": {"effective_coordination_number": 4.64, "oxygen_bond_angstrom": 1.855, "share_of_its_oxygens_on_Si": 0.0, "share_of_its_oxygens_on_Hf": 0.68}}, "Si_O_Si_bridges": 45, "oxygens_on_one_Si": 6, "O_O_bonds": 1}, "structure_from_the_learned_potentials": {"cell_angstrom": [10.5, 10.5, 30.0], "elements": "O Si O Si O O O O O O Si O Si O O O O Si O Si O O O Si O O Si O O O O Si Si Si O O Si O Si O O O O O O O Si Si Si O Si O Si Si O Si O O O O Si O Si Si O O O O O O Si O O Hf O O O O O O O Hf O O Hf O O Hf Hf Hf Hf O O O O O Hf O O O O O Hf O Hf Hf Hf O Hf O Hf Hf O O O Hf O Hf Hf O O O O Hf O O O O O O Hf O O Hf O O Hf O O Hf Hf O O O O O O O O O O O O O O Ge O O O O Mo Mo O O O Ge O Mo O Mo O Mo O Mo", "tags": "100011000101101101011011100110011111000111001110001001111000010000000100112112122211122211122211212112212121122112112112212212222112221121122211111111111111111111111111111111", "positions_angstrom": [[0.948, 2.991, 10.094], [8.499, 0.38, 6.246], [6.005, 5.307, 7.838], [9.253, 5.872, 6.781], [8.119, 2.171, 11.49], [6.83, 3.851, 9.921], [2.183, 1.842, 8.026], [8.112, 10.235, 7.689], [0.698, 2.908, 6.106], [9.209, 0.081, 10.654], [9.8, 2.844, 6.953], [9.494, 5.433, 10.202], [0.982, 1.734, 9.12], [5.594, 0.103, 7.219], [2.15, 5.051, 10.744], [2.639, 2.928, 12.22], [1.512, 9.627, 7.695], [6.245, 8.838, 10.888], [10.091, 1.973, 8.29], [9.394, 6.937, 9.615], [4.325, 4.091, 9.533], [7.318, 10.379, 5.234], [6.904, 1.056, 9.491], [3.746, 5.218, 10.541], [6.877, 10.132, 11.653], [7.854, 5.862, 5.948], [1.434, 7.113, 5.931], [0.405, 9.234, 12.129], [2.852, 8.805, 9.591], [1.994, 0.681, 5.666], [9.397, 4.352, 7.319], [0.695, 7.742, 11.616], [0.133, 0.156, 11.413], [1.494, 3.713, 11.385], [10.253, 6.637, 12.388], [6.184, 9.105, 9.283], [5.011, 2.874, 6.031], [5.503, 6.865, 5.73], [4.252, 7.87, 5.738], [8.369, 7.911, 10.488], [2.304, 7.555, 11.812], [1.122, 0.491, 10.156], [9.069, 6.907, 8.044], [4.816, 9.271, 5.022], [0.288, 7.671, 10.02], [4.047, 6.662, 9.93], [7.231, 3.521, 11.48], [2.5, 8.381, 8.087], [2.096, 2.129, 6.422], [8.59, 2.023, 6.223], [3.492, 7.937, 10.776], [5.71, 4.23, 5.45], [5.738, 3.947, 8.714], [9.607, 5.235, 11.821], [8.108, 4.716, 12.178], [7.768, 0.748, 10.845], [0.192, 4.104, 12.295], [1.685, 7.072, 7.551], [0.053, 6.23, 5.813], [9.991, 10.393, 5.94], [1.025, 9.971, 6.165], [5.984, 3.07, 12.405], [6.66, 10.376, 8.401], [6.28, 5.552, 6.237], [3.852, 8.416, 7.205], [5.303, 1.534, 5.149], [3.381, 3.003, 5.997], [5.571, 2.79, 7.575], [1.128, 8.597, 5.337], [0.216, 1.211, 12.647], [5.718, 0.02, 5.596], [2.946, 6.941, 5.246], [1.017, 2.69, 21.094], [6.414, 6.653, 20.863], [6.38, 9.217, 23.158], [4.029, 3.661, 15.031], [2.253, 0.503, 19.22], [6.377, 3.97, 23.159], [8.231, 0.098, 21.222], [8.13, 3.644, 24.97], [8.129, 8.895, 24.971], [4.627, 5.084, 23.453], [2.876, 5.596, 19.418], [1.03, 0.082, 21.287], [9.843, 1.514, 20.865], [9.878, 9.218, 23.154], [1.136, 1.202, 24.918], [8.128, 10.333, 23.444], [1.211, 4.233, 19.582], [2.785, 1.597, 20.855], [4.267, 3.608, 13.084], [9.881, 1.243, 22.963], [4.63, 1.202, 24.917], [2.876, 3.971, 23.16], [10.008, 8.347, 19.46], [8.106, 7.869, 20.952], [4.63, 10.332, 23.445], [2.953, 8.668, 19.889], [1.127, 3.642, 24.978], [1.128, 7.941, 21.129], [4.613, 5.427, 21.322], [6.379, 6.494, 22.968], [2.878, 7.748, 24.549], [6.319, 8.078, 19.201], [2.878, 2.495, 24.545], [8.159, 9.299, 19.528], [9.879, 2.497, 24.546], [8.625, 2.868, 14.212], [9.914, 6.783, 20.894], [1.124, 8.895, 24.972], [1.128, 5.082, 23.452], [8.236, 4.267, 19.473], [2.306, 5.804, 15.486], [2.881, 1.248, 22.957], [6.487, 10.17, 15.629], [2.923, 6.87, 20.951], [4.624, 3.642, 24.973], [4.503, 4.208, 19.613], [10.356, 1.962, 14.422], [9.882, 3.967, 23.158], [8.121, 1.205, 24.915], [1.14, 5.433, 21.311], [1.135, 6.454, 24.921], [1.127, 10.334, 23.444], [7.944, 4.117, 17.525], [2.883, 6.498, 22.965], [2.877, 9.222, 23.163], [9.878, 6.494, 22.968], [8.13, 6.454, 24.923], [8.008, 2.619, 20.673], [6.26, 1.518, 20.765], [6.377, 1.244, 22.959], [4.63, 8.891, 24.971], [6.38, 7.746, 24.549], [3.744, 1.53, 16.891], [4.784, 7.923, 21.085], [9.879, 7.75, 24.547], [4.356, 5.228, 12.052], [9.912, 5.431, 19.374], [6.377, 2.496, 24.543], [8.13, 5.084, 23.45], [4.629, 6.451, 24.927], [4.219, 9.682, 18.014], [4.658, 2.683, 21.119], [6.388, 5.195, 19.454], [4.212, 4.195, 17.453], [8.237, 1.115, 17.491], [2.674, 9.81, 15.62], [6.322, 2.566, 15.941], [6.413, 0.003, 19.409], [8.319, 8.904, 17.407], [2.848, 3.024, 19.455], [10.006, 2.856, 19.088], [9.33, 0.195, 15.081], [4.539, 0.103, 21.093], [9.995, 1.71, 17.708], [5.726, 2.565, 18.827], [4.758, 8.623, 11.498], [7.475, 5.103, 15.115], [9.715, 2.817, 16.323], [1.16, 9.371, 19.683], [4.878, 9.265, 19.606], [9.978, 0.315, 19.154], [1.47, 4.147, 17.518], [0.925, 1.066, 16.824], [5.054, 2.675, 17.159], [7.093, 7.414, 11.053], [7.861, 3.608, 15.76], [1.448, 9.141, 17.895], [2.469, 4.223, 16.004], [1.42, 3.192, 14.906], [8.045, 10.253, 16.269], [8.177, 5.377, 21.302], [2.56, 0.081, 17.086]]}, "structure_after_r2SCAN": {"cell_angstrom": [10.5, 10.5, 30.0], "elements": "O Si O Si O O O O O O Si O Si O O O O Si O Si O O O Si O O Si O O O O Si Si Si O O Si O Si O O O O O O O Si Si Si O Si O Si Si O Si O O O O Si O Si Si O O O O O O Si O O Hf O O O O O O O Hf O O Hf O O Hf Hf Hf Hf O O O O O Hf O O O O O Hf O Hf Hf Hf O Hf O Hf Hf O O O Hf O Hf Hf O O O O Hf O O O O O O Hf O O Hf O O Hf O O Hf Hf O O O O O O O O O O O O O O Ge O O O O Mo Mo O O O Ge O Mo O Mo O Mo O Mo", "tags": "100011000101101101011011100110011111000111001110001001111000010000000100112112122211122211122211212112212121122112112112212212222112221121122211111111111111111111111111111111", "positions_angstrom": [[0.926, 3.009, 10.076], [8.499, 0.38, 6.246], [6.005, 5.307, 7.838], [9.253, 5.872, 6.781], [8.135, 2.184, 11.469], [6.82, 3.859, 9.93], [2.183, 1.842, 8.026], [8.112, 10.235, 7.689], [0.698, 2.908, 6.106], [9.219, 0.086, 10.672], [9.8, 2.844, 6.953], [9.476, 5.459, 10.203], [0.981, 1.741, 9.119], [5.594, 0.103, 7.219], [2.142, 5.059, 10.72], [2.618, 2.924, 12.189], [1.512, 9.627, 7.695], [6.235, 8.858, 10.891], [10.091, 1.973, 8.29], [9.389, 6.959, 9.612], [4.316, 4.085, 9.516], [7.318, 10.379, 5.234], [6.915, 1.06, 9.483], [3.738, 5.204, 10.529], [6.874, 10.152, 11.641], [7.854, 5.862, 5.948], [1.434, 7.113, 5.931], [0.429, 9.256, 12.139], [2.853, 8.794, 9.595], [1.994, 0.681, 5.666], [9.397, 4.352, 7.319], [0.69, 7.763, 11.617], [0.14, 0.18, 11.434], [1.477, 3.726, 11.366], [10.237, 6.664, 12.386], [6.169, 9.114, 9.287], [5.011, 2.874, 6.031], [5.503, 6.865, 5.73], [4.252, 7.87, 5.738], [8.363, 7.938, 10.489], [2.298, 7.555, 11.811], [1.131, 0.517, 10.179], [9.069, 6.907, 8.044], [4.816, 9.271, 5.022], [0.281, 7.694, 10.022], [4.061, 6.657, 9.95], [7.236, 3.523, 11.484], [2.5, 8.381, 8.087], [2.096, 2.129, 6.422], [8.59, 2.023, 6.223], [3.491, 7.932, 10.782], [5.71, 4.23, 5.45], [5.738, 3.947, 8.714], [9.597, 5.257, 11.818], [8.114, 4.713, 12.189], [7.779, 0.759, 10.835], [0.185, 4.134, 12.268], [1.685, 7.072, 7.551], [0.053, 6.23, 5.813], [9.991, 10.393, 5.94], [1.025, 9.971, 6.165], [6.002, 3.069, 12.42], [6.66, 10.376, 8.401], [6.28, 5.552, 6.237], [3.852, 8.416, 7.205], [5.303, 1.534, 5.149], [3.381, 3.003, 5.997], [5.571, 2.79, 7.575], [1.128, 8.597, 5.337], [0.209, 1.224, 12.682], [5.718, 0.02, 5.596], [2.946, 6.941, 5.246], [0.767, 2.856, 20.987], [6.165, 6.815, 20.741], [6.139, 9.382, 23.035], [3.867, 3.87, 14.948], [1.961, 0.66, 19.091], [6.137, 4.136, 23.037], [8.035, 0.241, 21.126], [7.89, 3.81, 24.848], [7.889, 9.061, 24.848], [4.387, 5.25, 23.33], [2.648, 5.757, 19.307], [0.79, 0.257, 21.185], [9.614, 1.654, 20.732], [9.638, 9.384, 23.032], [0.896, 1.367, 24.795], [7.888, 10.498, 23.322], [0.975, 4.392, 19.447], [2.519, 1.743, 20.728], [4.248, 3.565, 13.06], [9.641, 1.409, 22.841], [4.39, 1.367, 24.794], [2.635, 4.137, 23.037], [9.782, 8.514, 19.377], [7.867, 8.008, 20.858], [4.389, 10.497, 23.323], [2.769, 8.795, 19.666], [0.886, 3.807, 24.855], [0.927, 8.105, 20.972], [4.375, 5.575, 21.212], [6.138, 6.66, 22.845], [2.638, 7.913, 24.427], [6.069, 8.228, 19.114], [2.638, 2.66, 24.422], [7.913, 9.428, 19.422], [9.638, 2.663, 24.423], [8.443, 2.547, 14.237], [9.686, 6.934, 20.767], [0.884, 9.06, 24.849], [0.888, 5.248, 23.33], [7.998, 4.41, 19.332], [2.031, 5.915, 15.345], [2.641, 1.414, 22.835], [6.496, 10.161, 15.253], [2.716, 7.042, 20.82], [4.384, 3.808, 24.851], [4.262, 4.357, 19.488], [10.309, 1.862, 14.496], [9.641, 4.132, 23.036], [7.881, 1.37, 24.792], [0.895, 5.594, 21.198], [0.894, 6.62, 24.799], [0.887, 10.5, 23.322], [7.649, 4.071, 17.44], [2.643, 6.663, 22.843], [2.637, 9.388, 23.04], [9.638, 6.659, 22.845], [7.89, 6.619, 24.8], [7.764, 2.769, 20.533], [6.008, 1.687, 20.616], [6.136, 1.41, 22.836], [4.389, 9.057, 24.848], [6.139, 7.911, 24.427], [3.41, 1.746, 16.759], [4.549, 8.082, 21.023], [9.638, 7.916, 24.424], [4.338, 5.184, 12.045], [9.659, 5.591, 19.247], [6.136, 2.662, 24.42], [7.89, 5.249, 23.328], [4.388, 6.617, 24.804], [4.037, 9.981, 17.871], [4.421, 2.846, 21.02], [6.153, 5.34, 19.342], [3.993, 4.348, 17.361], [8.074, 1.249, 17.143], [2.527, 10.062, 15.344], [6.038, 2.633, 15.816], [6.216, 0.145, 19.314], [8.064, 8.998, 17.344], [2.603, 3.184, 19.366], [9.788, 2.994, 18.966], [9.372, -0.018, 14.991], [4.298, 0.264, 20.956], [9.791, 1.832, 17.589], [5.443, 2.671, 18.716], [4.756, 8.622, 11.509], [7.516, 4.998, 14.944], [9.587, 3.032, 16.252], [0.95, 9.516, 19.511], [4.624, 9.432, 19.461], [9.719, 0.478, 18.997], [1.263, 4.321, 17.417], [0.657, 1.19, 16.614], [4.782, 2.794, 17.03], [7.096, 7.438, 11.055], [7.709, 3.506, 15.666], [1.294, 9.275, 17.685], [2.27, 4.357, 15.898], [1.273, 3.272, 14.833], [7.963, 10.247, 16.07], [7.94, 5.523, 21.199], [2.345, 0.129, 16.898]]}, "run_times": ["melt and quench of 2 cells with the learned potential PET-MAD, 64 runs (174 atoms): 3,781 to 7,024 s each on 4 vCPUs (AMD EPYC, Intel Xeon).", "r²SCAN relaxation, 128 runs (174 atoms): 132 to 1,080 s each on 16 vCPUs (AMD EPYC, Intel Xeon).", "HSE06 single point, 3 runs (174 atoms): 662 to 1,084 s each on 16 vCPUs (AMD EPYC, Intel Xeon)."]}